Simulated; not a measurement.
{"formula": "AuInS2", "space_group": "I-42m", "property": "band gap", "method": {"name": "HSE06, without phonons or spin–orbit coupling, but for the values that name the coupling", "program": "dft", "known_error": "In our tests on 150 semiconductors to which it gave 1 to 4 eV, HSE06 missed the measured gap by 0.3 eV on average, and was up to about 1 eV too narrow in ionic ones."}, "notes": ["HSE06's band edges were sought on its k-mesh, at points where the ground state's bands lie at or near their edges, and where its own levels pointed to a narrower gap. So a place that symmetry doesn't fix is usually taken from those bands, and is only rough.", "The change that spin–orbit coupling makes to the gap is from HSE06 made self-consistent with it.", "In our tests on 16 gaps under 4 eV, HSE06 with the coupling was 0.2 eV narrower than measured on average, and it can be 1 eV narrower in an ionic crystal.", "Coordinates of k are in the reciprocal axes of the conventional cell."], "structure": {"cell": {"a": 5.583, "c": 12.923}, "sites": [["Au", "4e", 0, 0, 0.1105], ["In", "4d", 0, 0.5, 0.25], ["S", "8i", 0.2092, 0.2092, 0.3701]], "relaxed_in": "r²SCAN+rVV10", "starting_structure": "a calculated one from the Open Quantum Materials Database"}, "values": {"band_gap_eV": 2.84, "gap_type": "indirect", "valence_top_at": "near k = (0.2, 0, 1)", "conduction_bottom_at": "Γ", "least_direct_gap_eV": 3.34, "least_direct_gap_at": "near k = (0.09, 0.09, 1)", "band_gap_with_spin_orbit_eV": 2.7, "least_direct_gap_with_spin_orbit_eV": 3.16}, "ground_state": {"method": "r²SCAN+rVV10", "program": "dft", "energy_above_hull_meV_per_atom": 60, "band_gap_eV": 2.24, "band_gap_with_spin_orbit_eV": 2.09, "magnetic_order": "none"}, "notes_on_the_results": {"notes": ["The remaining notes are on the crystal's structure and ground state.", "The crystal lies 60 meV per atom above another structure of this formula, one from OQMD in space group R-3m."]}, "run_times": {"this_property": ["HSE06 single point with band energies, 2 runs (8 atoms): 22 s (3×3×3 k-mesh, bands at 2 k-points) and 27 s (75 k-points, bands at 7 k-points) on 16 vCPUs (Intel Xeon).", "HSE06+SOC single point with band energies (8 atoms, 3×3×3 k-mesh, bands at 2 k-points): 1.9 min on 16 vCPUs (Intel Xeon).", "Together these used 43 vCPU-minutes."]}}